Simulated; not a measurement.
{"title": "Diffusion of Re through Nb₂N, as an interstitial", "series": ["Guests in Nb₂N, between the sites", "Re in conducting nitrides, between the sites"], "method": "Plane-wave PAW DFT in our DFT code, in a neutral periodic cell of the ideal crystal, of fixed size, at 0 K, with no zero-point energy or spin–orbit coupling. The learned potential PET-OMat-S 1.0 proposed starting structures, and gives none of the values. r²SCAN relaxed them with quicker settings: a 2×2×2 k-mesh, a smearing of 0.2 eV, coarser grids, larger cores for a host's late metals, and plane waves that fade out around 390 eV. r²SCAN's energies are single points at those structures, on a 6×6×6 mesh (interpolated from a coarser one) with that cutoff at 510 eV and a search for lower electronic and magnetic states, and are extrapolated from a smearing of 0.1 eV to none. PBEsol, RPBE and optB86b-vdW gave single points on the coarse mesh, with spin only where r²SCAN has moments and with those structures stretched to each one's own lattice, and take r²SCAN's correction for the mesh. As a second code, VASP repeated r²SCAN's single points on the coarse mesh, at 600 eV and with its own PAW datasets, and takes the same correction. It's left out where its run seems to have lost the guest's moment, or didn't converge.", "search": "The potential found 27 forms and tried 89 paths between them. r²SCAN then made 40 relaxations, screened the saddles that could matter by single points, and made 29 climbing-image elastic bands, from bent starts. No saddle's vibrations were calculated. The search lets the guest push out a host atom that stays near, but adds no other defect to the ideal crystal. This is diffusion through the perfect lattice, while in a real film grain boundaries are often much faster.", "definitions": "The migration barrier is the highest saddle of the lowest path found on which the guest can travel without end, over the defect's lowest form. The highest saddle over the guest's own element is the solution energy plus the barrier. The guest comes from hexagonal close-packed Re. A relaxation volume is by how much the defect would swell the crystal at a fixed shape (which the bulk modulus also assumes), and directions are on the conventional cell's three axes.", "known_errors": "Interstitials' barriers in compounds haven't been checked against measurements. In tests, a final mesh 1.6 times as dense moved 9 barriers by 0.01 eV on average (0.4% of their size, and 0.03 eV at most), and 21 vacancies' formation energies by 0.03 eV on average (1.4% of their size, and 0.13 eV at most). Cells of twice the size moved 14 barriers by 0.09 eV on average (3.0% of their size, and 0.39 eV at most), and 12 vacancies' formation energies by 0.07 eV on average (2.3% of their size, and 0.29 eV at most). VASP in our DFT code's place moved 7 barriers by 0.01 eV on average (0.3% of their size, and 0.02 eV at most), and 4 vacancies' formation energies by 0.01 eV on average (0.3% of their size, and 0.02 eV at most). The search can miss a lower path or form. Of 53 routes that a test searched again, twice as hard and with other potentials, 4 ended with a saddle or a resting form over 0.1 eV lower, and 2 with one that much higher, by up to 23% of the barrier. ", "host": {"name": "Nb₂N", "structure": "ε-Fe₂N type, a hexagonal metal with half its octahedral holes filled", "space_group": "P-31m (162)", "r²SCAN lattice constants, Å": [5.304, 5.304, 4.977], "r²SCAN bulk modulus, GPa": 270, "supercell": "108 sites, at least 11.72 Å from their images", "formation energy, eV per atom": {"r²SCAN": -1.05, "PBEsol": -1.07, "RPBE": -0.81, "optB86b-vdW": -1.05, "r²SCAN in VASP": -1.06}, "r²SCAN mean Bader charges, e": {"Nb": 0.89, "N": -1.78}, "r²SCAN chemical potentials, in eV from the pure elements'": {"Nb-rich": {"Nb": 0.0, "N": -3.15}, "N-rich": {"Nb": -1.58, "N": 0.0}}}, "values": {"migration barrier, eV": {"r²SCAN": 2.51, "PBEsol": 2.29, "RPBE": 2.31, "optB86b-vdW": 2.25, "r²SCAN in VASP": 2.51}, "solution energy, eV": {"r²SCAN": 5.67, "PBEsol": 5.93, "RPBE": 5.63, "optB86b-vdW": 5.68, "r²SCAN in VASP": 5.69}, "highest saddle over the guest's own element, eV": {"r²SCAN": 8.18, "PBEsol": 8.22, "RPBE": 7.94, "optB86b-vdW": 7.93, "r²SCAN in VASP": 8.2}, "directions": "That barrier is for travel within the (0 0 1) plane or any equivalent.", "migration barrier in all three dimensions, eV": {"r²SCAN": 2.77, "PBEsol": 2.67, "RPBE": 2.57, "optB86b-vdW": 2.65, "r²SCAN in VASP": 2.77}, "agreement": "r²SCAN, PBEsol, RPBE and optB86b-vdW put the migration barrier from 2.25 to 2.51 eV, a spread of 10% of r²SCAN's value."}, "rates": {"about": "Each is log₁₀ of a rate in s⁻¹, as ν exp(−E/kT) with that functional's energy. ν is 2.3 THz, the frequency in a sine-shaped well of the limiting hop's r²SCAN height, length and mass. That leaves out the entropy and the number of equivalent hops, which can add two or more decades, and an error of 0.1 eV is 0.75 decades at 400 °C.", "one interstitial's passages over the highest saddle": {"100 °C": {"r²SCAN": -21.5, "PBEsol": -18.6, "RPBE": -18.8, "optB86b-vdW": -18.0}, "400 °C": {"r²SCAN": -6.4, "PBEsol": -4.8, "RPBE": -4.9, "optB86b-vdW": -4.5}, "800 °C": {"r²SCAN": 0.6, "PBEsol": 1.6, "RPBE": 1.5, "optB86b-vdW": 1.8}}}, "the lowest form, in r²SCAN": {"form": "The guest lies off the sites, 1.21 Å from the nearest. Empty or shared sites: N (1.2 Å from the guest), Nb (1.5 Å from the guest). An atom of Nb (2.3 Å from the guest) lies off the sites, 2.1 Å from an atom of N. An atom of N (3.6 Å from the guest) lies off the sites, 2.14 Å from an atom of Nb.", "guest's nearest atoms' distances, Å": {"Nb": [2.27, 2.32, 2.42, 2.84, 2.89, 2.93]}, "guest's Bader charge, e": -1.51, "guest's Bader volume, Å³": 21.2, "guest's moment, μB": 0.0, "relaxation volume, Å³": 19.9, "atoms around the guest (x y z from it, Å)": "Nb 0.77 2.12 0.31; Nb 0.75 -2.19 -0.07; Nb -2.37 -0.42 0.24; Nb 1.57 -0.18 -2.36; Nb -1.04 1.39 -2.31; Nb 1.54 -0.13 2.49; Nb -1.09 1.36 2.52; Nb -1.10 -1.68 -2.33; Nb -1.06 -1.68 2.50; N 2.52 1.46 1.36; Nb 3.27 -0.13 0.07; N 2.52 -1.75 -1.21; N -0.24 3.08 -1.26; N -2.89 1.38 1.31"}, "the highest saddle, in r²SCAN": {"on a hop in which": "the guest moves 2.05 Å", "guest's nearest atoms' distances, Å": {"Nb": [2.23, 2.27, 2.53, 2.6, 2.81, 2.88], "N": [2.6, 2.75]}, "guest's Bader charge, e": -1.01, "guest's Bader volume, Å³": 18.3, "guest's moment, μB": 0.0, "relaxation volume, Å³": 18.5, "atoms around the guest (x y z from it, Å)": "Nb -0.27 1.52 -1.60; Nb 1.02 -0.90 1.82; Nb -0.01 -2.32 -1.02; Nb -1.84 0.97 1.56; N -0.94 -0.61 -2.34; N -1.01 2.55 0.22; Nb 2.54 -0.66 -1.01; Nb 0.79 2.37 1.44; N 1.78 -2.27 0.26; Nb -2.64 -0.59 -1.07; N -0.95 -0.64 2.84; N 1.71 0.96 -2.38; Nb -1.77 -2.10 1.47; N 1.72 0.90 2.78"}, "path": {"about": "Energies here are r²SCAN's with the quicker settings, over form A, which is the lowest with the final ones. These hops can be repeated without end, and each round advances the guest by 2.65 Å along [1 1 0] on average.", "forms": {"A": {"energy, eV": 0.0, "form": "The guest lies off the sites, 1.21 Å from the nearest. Empty or shared sites: N (1.2 Å from the guest), Nb (1.5 Å from the guest). An atom of Nb (2.3 Å from the guest) lies off the sites, 2.1 Å from an atom of N. An atom of N (3.6 Å from the guest) lies off the sites, 2.14 Å from an atom of Nb."}, "B": {"energy, eV": 1.68, "form": "The guest lies off the sites, 1.44 Å from the nearest. Empty or shared site: Nb (1.4 Å from the guest). An atom of Nb (2.3 Å from the guest) lies off the sites, 2.06 Å from an atom of N."}, "C": {"energy, eV": 1.9, "form": "The guest lies off the sites, 2.0 Å from the nearest."}}, "hops": [{"from": "B", "to": "C", "in which": "the guest moves 0.65 Å", "top, eV": 1.9}, {"from": "C", "to": "B", "in which": "the guest moves 0.65 Å", "top, eV": 1.9}, {"from": "B", "to": "B", "in which": "the guest moves 2.05 Å", "top, eV": 2.52}]}, "run_times": ["r²SCAN relaxation of the perfect supercell, in our DFT code (108 atoms): 61 s on 16 vCPUs (AMD EPYC).", "r²SCAN single points at the full cutoff, on the fine mesh with a search for lower electronic states, and on the coarse mesh, in our DFT code (108 atoms): 679 s on 16 vCPUs (AMD EPYC).", "single points in PBEsol, RPBE, optB86b-vdW, in our DFT code (108 atoms): 146 s on 8 vCPUs (AMD EPYC).", "relaxations of a reference crystal or molecule in each functional, in our DFT code, 8 runs (1 to 9 atoms): 7 to 87 s each on 8 vCPUs (AMD EPYC).", "a search for forms and paths with the learned potential PET-OMat-S 1.0, which only proposes structures (109 atoms): 1,124 s on 8 vCPUs (AMD EPYC).", "a stretch of the search for the lowest path, which is many r²SCAN relaxations and elastic bands, in our DFT code (109 atoms): 713 s on one H100.", "r²SCAN single points at the full cutoff, on the fine mesh with a search for lower electronic states, and on the coarse mesh, in our DFT code, 5 runs (109 atoms): 32 to 41 s each on one H100.", "single points in PBEsol, RPBE, optB86b-vdW, in our DFT code (109 atoms): 30 s on one H100."]}